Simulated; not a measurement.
{"formula": "Na2PbI4", "space_group": "Cmmm", "property": "point defect", "of": {"defect": "interstitial Na"}, "method": {"name": "r²SCAN+rVV10 supercell at one k-point, searched from several starting structures in PBEsol, corrected for its size, and set against HSE06's band edges", "program": "VASP 6.6.1, with our DFT code for the band edges and the permittivity, and pydefect 0.10.1 for the correction"}, "notes": ["Charges from +1 to −3 were calculated, in a supercell of 56 atoms whose images lie 12.8 Å apart. There, at one mean-value k-point, away from Γ, VASP relaxed eleven defect structures with PBEsol, and then, with r²SCAN+rVV10, the best at each charge that the defect held. A relaxation stops, often at its first step in the second functional, once it is predicted to gain under 4 meV more in the first or 8 meV in the second, and that gain is counted. One that runs out of steps may have up to 50 meV left. The size correction (after Kumagai and Oba) uses a static permittivity of 6.7 to 13.7 by axis.", "The remaining notes are on the crystal's structure and ground state.", "Without spin–orbit coupling, the gap in r²SCAN+rVV10 of a halide of Tl or Pb is typically about 10% too narrow.", "With spin–orbit coupling a gap in r²SCAN+rVV10 is usually too narrow, so it needn't be nearer the real one than the gap without."], "caution": "Some of these results are doubtful; see the notes after them.", "values": {"stable_charges": null, "transition_levels": null, "formation_energy_with_fermi_level_at_valence_band_top_eV": null, "formation_energy_with_fermi_level_in_mid_gap_eV": null}, "structure": {"cell": {"a": 8.981, "b": 12.824, "c": 4.543}, "sites": [["Na", "4e", 0.25, 0.25, 0], ["Pb", "2c", 0.5, 0, 0.5], ["I", "4g", 0.2434, 0, 0], ["I", "4j", 0, 0.2481, 0.5]], "relaxed_in": "r²SCAN+rVV10", "starting_structure": "a calculated one from the Alexandria database"}, "ground_state": {"method": "r²SCAN+rVV10", "program": "our DFT code", "energy_above_hull_meV_per_atom": 2, "magnetic_order": "none"}, "notes_on_the_results": {"notes": ["The band edges are HSE06's, by our DFT code, 3.6 eV apart. Aligned by the mean electrostatic potential, HSE06's valence-band top lies 0.26 eV below r²SCAN+rVV10's, and its conduction-band bottom 0.12 eV above r²SCAN+rVV10's, whose gap is 3.18 eV with the supercell's settings. These values leave out spin–orbit coupling, which narrows the ground state's gap by 0.64 eV. Unless it is said below, a deep level stays put while those edges move, so its depth changes by that edge's shift.", "The defect's levels aren't settled, since at a charge of −3 the whole cell rearranged. Started from the same rearrangement, the perfect supercell gains nothing that matters in PBEsol, so the rearrangement is the defect's own, and reaches too far for this cell.", "The study goes on without counting those runs of the defect, so none of the numbers below is settled. That leaves no calculated state at a charge of −3, though one there may be stable. It may lie far lower, so any formation energy below may be far too high, and any charge beyond those that were calculated is a guess. As the Fermi level rises through the gap, the defect's charge goes from +1 to 0, then −2. (+1/0) lies 2.57 eV above the valence-band top and 0.99 eV below the conduction-band bottom: its electron traps itself on a pair of Pb that were 4.54 Å apart. That comes from the closed shell's own orbital, counted from the band edge, which avoids the self-interaction that spreads such a carrier. This level moves with that edge, so HSE06's shift is no part of its depth. In our tests an electron that spreads this far over its neighbours came out up to 1 eV deeper than in HSE06, where that charge often wasn't stable. (0/−2) isn't settled: it comes out 3.55 eV above the valence-band top and 0.01 eV below the conduction-band bottom, but would move towards the trapped electron's level by as much as that one is too deep, divided by its change of charge. The crossing (+1/−2) doesn't depend on that, and lies 3.23 eV above the valence-band top. A missing state could only deepen the donor level.", "At a charge of +1, it has 6 I at 3.15 Å. At a charge of −2, with one unpaired electron and 64% of the atoms' spin on one Pb, it has 4 I at 2.94 to 3.28 Å and 1 Pb at 2.98 Å, and one Pb atom has moved 2.3 Å away from it. At a charge of 0 the defect has the trapped electron. It is shared by two Pb, which close from 4.54 to 3.42 Å and hold 31% and 28% of its orbital.", "Formation energy, not settled: 0.26 eV with the Fermi level in mid-gap (−1.52 eV at the valence-band top and 1.02 eV at the conduction-band bottom), under the conditions of growth that favour the defect most, with a chemical potential, counted from the element at 0 K, of −1.85 eV for Na, in equilibrium with elemental Pb, solid NaI from the Materials Project and solid PbI₂ from the Materials Project. Under the conditions that favour it least, it costs 0.04 eV more. Where the energy is below zero, the defect would form until it had moved the Fermi level. These energies put the crystal 2 meV per atom above its competing phases of other formulas, which is within the functional's error, so it is taken as level with them, which narrows the chemical potentials' range or fixes them.", "At a charge of 0 the defect can capture a hole from the valence-band top, which frees 2.57 eV. Its luminescence isn't settled, since its levels aren't, so these numbers are only for information. The atoms then move, by 15.2 amu^½ Å in mass-weighted distance, and give 1.18 eV to phonons, so the emission peaks at 1.39 eV. Of that relaxation, 0.21 eV is the correction for the cell's size, mostly for the ions' polarisation beyond it. The motion and its forces are only those within the cell. By the forces that set off that motion, the phonons' mean energy is 9 meV, and so the Huang–Rhys factor is 136. That makes the band 0.24 eV wide at half its height in the cold, and 0.58 eV at 300 K. The two states' parabolas cross 0.41 eV up, which is the classical barrier to capture without light. Any error in HSE06's gap passes into these energies.", "At a charge of −3 at least one starting structure didn't settle, or rearranged the whole cell, and is left out. At a charge of −2 the defect has more electrons than its kind usually holds. The extra electrons may be trapped on the host's atoms beside it, and no run shows whether they would be lower if trapped far away.", "These further numbers aren't settled. A state at a charge of −3 isn't counted, since the whole cell rearranged. If it is counted, then by r²SCAN+rVV10's own states, at +1, 0, −1, −2 and −3, without the trapped one, (+1/−3) lies 0.51 eV below the conduction-band bottom.", "Only its likeliest places were calculated, so a lower one may have been missed. At a charge of −2 it has pushed one Pb so far that it may have taken that atom's site, and left that atom as the interstitial. The two may then cost less apart. Only the nearest neighbours are listed, so longer bonds may be left out."], "on_the_method": {"known_error": "This sort of defect wasn't checked systematically, but donors' levels deeper than 0.1 eV were 0.4 eV from measured ones on average, and anion vacancies' 0.6 eV; formation energies were 0.5 eV off for Schottky and Frenkel pairs, nearly all in halides, and a like calculation of neutral oxygen vacancies was 0.8 eV off."}}, "run_times": {"this_property": ["Our DFT code, r²SCAN single point, 2 runs (7 atoms): 7 s (32 k-points) and 9 s (144 k-points) on 4 vCPUs (Intel Xeon).", "Our DFT code, r²SCAN single point with band energies, 3 runs (7 atoms): from 6 s (105 k-points, bands at 4 k-points) to 9 s (32 k-points, bands at 64 k-points) on 4 vCPUs, summing to 22 s.", "Our DFT code, HSE06 single point with band energies (7 atoms, 36 k-points, bands at 5 k-points): 66 s on 16 vCPUs (Intel Xeon).", "Our DFT code, r²SCAN DFPT Γ-point phonons, permittivity and Born charges with their ground state (7 atoms, 32 k-points, 150-point k-mesh for the density and further k-points of its own for the field's response): 26 s on 16 vCPUs (Intel Xeon).", "pydefect, finite-size charge corrections, 16 runs: 2 to 3 s each on 4 vCPUs, summing to 37 s.", "Its runs, timed or not, include those on the perfect crystal, and any on an element, but not those behind its hull of competing phases."]}}